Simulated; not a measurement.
{"formula": "Au2MnSn", "space_group": "P4/mmm", "property": "relaxed structure and formation energy", "method": {"name": "r²SCAN", "program": "dft", "known_error": "On magnetic metals in our tests, it missed measured formation enthalpies by 0.08 eV per atom and volumes by 2% on average. Its competing phases and elements may have used any of our builds. Put on one zero, their energies agreed within 0.13 meV per atom in nine of ten, but about one magnetic run in fifty ended in another state."}, "notes": ["A learned potential took the relaxation's first steps, and DFT finished it. No distortion of lower symmetry was looked for, except any that an order of spins or orbitals brings, so the crystal may be unstable against one.", "The values with spin–orbit coupling rest on a further run, with no atom moved and the spins started along c. All the others leave it out.", "The hull is built from a list of measured and predicted phases of these elements, in the same method. Most of those were relaxed by a learned potential and then loosely by DFT, which in a few left the potential's cell as it was.", "In our tests the cohesive energies of 22 transition metals missed by 0.4 eV per atom on average, and a compound carries its elements' errors in proportion.", "The states at the Fermi level are averaged over about 0.1 eV.", "Our list of phases has no other structure of this formula, so none was compared.", "r²SCAN puts grey tin, the reference for Sn, about 0.1 eV per atom too far below white tin, the metal (against the real difference in Mehl et al., arXiv:2010.07168). So a metal's formation energy can be about 0.1 eV too high for each Sn atom, as our fit to measured intermetallics also finds, with a wide scatter. That changes its energy above the hull only where elemental Sn is a competing phase.", "r²SCAN can give a metal moments that are too large, or that the real one lacks, and can choose the wrong order."], "structure": {"cell": {"a": 3.501, "c": 6.159}, "sites": [["Au", "2g", 0, 0, 0.2256], ["Mn", "1c", 0.5, 0.5, 0], ["Sn", "1d", 0.5, 0.5, 0.5]], "relaxed_in": "r²SCAN", "before_relaxation": {"source": "a calculated one from the Alexandria database", "space_group": "P4/mmm", "cell": {"a": 3.46, "c": 6.402}, "sites": [["Au", "2g", 0, 0, 0.2222], ["Mn", "1c", 0.5, 0.5, 0], ["Sn", "1d", 0.5, 0.5, 0.5]]}}, "values": {"formation_energy_eV_per_atom": -0.146, "energy_above_hull_meV_per_atom": 98, "cohesive_energy_eV_per_atom": 3.48, "band_gap_eV": 0.0, "states_at_fermi_level_per_eV_per_atom": 0.29, "unenhanced_sommerfeld_coefficient_mJ_per_K2_per_mol_of_atoms": 0.69, "density_g_per_cm3": 12.48, "volume_Å3_per_atom": 18.87, "magnetic_order": "ferromagnetic", "kind_of_order_is_decided_in_this_method": true, "net_moment_μB_per_formula_unit": 4.35, "formation_energy_with_spin_orbit_eV_per_atom": -0.147, "band_gap_with_spin_orbit_eV": 0.0, "states_at_fermi_level_with_spin_orbit_per_eV_per_atom": 0.3, "dimensions_of_bonding": 3, "is_polar": false, "nearest_neighbours_Å": {"Au–Au": 2.78, "Au–Mn": 2.84, "Au–Sn": 3.0}, "neighbours": {"Au": "2 Au at 2.78 and 3.38 Å, 4 Mn at 2.84 Å and 4 Sn at 3.00 Å", "Mn": "8 Au at 2.84 Å and 2 Sn at 3.08 Å", "Sn": "8 Au at 3.00 Å, 2 Mn at 3.08 Å and 4 Sn at 3.50 Å"}, "shortest_distances_of_other_pairs_Å": {"Mn–Mn": 3.5}, "lowest_mixture_of_other_formulas": [{"formula": "Mn2Au3", "space_group": "I4/mmm", "share_of_atoms": 0.417, "formation_energy_eV_per_atom": -0.326, "structure_is_from": "Alexandria"}, {"formula": "AuSn", "space_group": "P6_3/mmc", "share_of_atoms": 0.333, "formation_energy_eV_per_atom": -0.13, "structure_is_from": "the Materials Project"}, {"formula": "MnAuSn", "space_group": "F-43m", "share_of_atoms": 0.25, "formation_energy_eV_per_atom": -0.258, "structure_is_from": "the Materials Project"}], "energy_above_that_mixture_meV_per_atom": 98}, "notes_on_the_results": {"notes": ["The formation energy is relative to fcc Au, antiferromagnetic δ-Mn (lower in r²SCAN than its usual form) and grey Sn."]}, "run_times": {"relaxation_and_ground_state": ["The learned potential PET-OMat, first guess at the structure, which DFT may not use (4 atoms): 8 s on 4 vCPUs (Intel Xeon).", "r²SCAN single point, 13 runs (spin-polarised): from 6 s (4 atoms, 128 k-points) to 25 s (16 atoms, 98 k-points, light settings) on 4 vCPUs (AMD EPYC), summing to 2.4 min.", "r²SCAN single point (8 atoms, 1,372 k-points, spin-polarised): 22 s on 16 vCPUs (AMD EPYC).", "r²SCAN relaxation, 2 runs (4 atoms, spin-polarised): 16 s (512 k-points, 6 steps) and 17 s (486 k-points, 10 steps) on 4 vCPUs (AMD EPYC).", "r²SCAN relaxation, 6 runs (spin-polarised): from 14 s (8 atoms, 256 k-points, 6 steps) to 40 s (4 atoms, 2,744 k-points, 14 steps) on 16 vCPUs (AMD EPYC), summing to 2.2 min.", "r²SCAN single point with band energies (4 atoms, 2,744 k-points, bands at 270 k-points, spin-polarised): 12 s on 16 vCPUs (AMD EPYC).", "r²SCAN single point with density of states (4 atoms, 2,000 k-points, spin-polarised): 10 s on 16 vCPUs (AMD EPYC).", "r²SCAN+SOC single point with density of states (4 atoms, 2,000 k-points): 21 s on 16 vCPUs (AMD EPYC).", "Together these used 66 vCPU-minutes."]}}